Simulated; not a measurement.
{"formula": "La5AuSe4", "space_group": "Immm", "property": "optical response and colour of a metal", "method": {"name": "r²SCAN+rVV10", "program": "dft", "known_error": "In our tests on 21 metals, its reflectance near 633 nm missed the measured one by 4 percentage points in the median, but by 19 to 28 in copper, TiN and AuAl₂, and in an earlier test by 38 in VN."}, "notes": ["The spectrum is that of independent particles, without local fields or spin–orbit coupling. The free electrons' damping isn't calculated, but taken as 0.1 eV. The transitions between bands are smeared by 0.1 eV, and their lifetimes, which would smooth peaks and dips, are left out.", "A reflectance is a flat surface's at normal incidence, and the colour is that of its mirror reflection in daylight. They and ε are means over polarisations. The film is free-standing and has that mean ε, and the sunlight is AM1.5G. The sphere is far smaller than the wavelength, and a value for a range is a mean over photon energy.", "r²SCAN+rVV10 misplaces the f levels of La, so the transitions from or to them are unreliable.", "The lowest plasmon is taken as the first energy at which ε₁ rises through zero with an ε₂ under 2, or under 5 if that zero is sharp. The strongest peak of energy loss can lie far higher. Over 8 eV ε₁ often grazes zero, so the plasmon can be many eV wide, and another zero could have counted. Its energy hasn't been tested against measurement."], "structure": {"cell": {"a": 4.279, "b": 6.144, "c": 21.75}, "sites": [["La", "2a", 0, 0, 0], ["La", "4i", 0, 0, 0.199], ["La", "4i", 0, 0, 0.4002], ["Au", "2d", 0.5, 0, 0.5], ["Se", "4j", 0.5, 0, 0.1011], ["Se", "4j", 0.5, 0, 0.299]], "relaxed_in": "r²SCAN+rVV10", "starting_structure": "a calculated one from the Alexandria database"}, "values": {"unscreened_plasma_energy_of_free_electrons_eV": 2.38, "least_unscreened_plasma_energy_over_polarisations_eV": 1.77, "polarisation_of_plasmon_and_onset": "along a", "lowest_plasmon_eV": 11.47, "interband_onset_eV": null, "reflectance_percent": {"450 nm": 19, "550 nm": 22, "633 nm": 39, "650 nm": 44}, "permittivity_at_633_nm": {"ε1": -1.7, "ε2": 3.7}, "interband_ε2": {"0.5 eV": 50, "0.75 eV": 43, "1 eV": 27, "1.25 eV": 13, "1.5 eV": 8.9, "2 eV": 3.4, "3 eV": 3.3, "5 eV": 6.6}, "plasmonic_quality_−ε1/ε2_at_633_nm": 0.47, "colour_CIELAB": {"L*": 56, "a*": 14, "b*": 10, "C*": 17}, "sunlight_absorbed_by_an_opaque_piece_percent": 51, "daylight_through_a_10_nm_film_percent": 70, "width_of_hyperbolic_range_eV": 0.0, "absorption_of_a_small_sphere_in_water_um2_per_um3": {"400 to 700 nm": 27, "700 to 1350 nm": 13}, "mean_interband_ε2_from_800_to_2500_nm": 27}, "ground_state": {"method": "r²SCAN+rVV10", "program": "dft", "energy_above_hull_meV_per_atom": 24, "magnetic_order": "none"}, "notes_on_the_results": {"notes": ["The free electrons' plasma energy is 2.38 eV (3.0 along a, 1.8 along b and 2.2 along c). The plasmon is given for light polarised along a, where the crystal conducts best. That polarisation's ε₁ first rises through zero at 2.02 eV, but with an ε₂ of 3.3 that is too damped to count as a plasmon. With such a loss a zero counts only if its width is under a fifth of its energy, and this one's width is 0.58 eV. The lowest zero that is sharp, or has little loss, is the plasmon at 11.47 eV.", "Up to 8 eV, the mean ε₂ of the transitions between bands has a local peak of 8.1 at 5.6 eV. For light polarised along a, the ε₂ of the transitions between bands is already over 1 at 0.3 eV, the lowest energy that is looked at, so no onset is given. A clear window, in which it stays under 1 just above the plasmon, is looked for only where the plasmon lies under 5 eV.", "At 633 nm, by axis, ε is −0.69 + 3.5i along a, −3.7 + 4.7i along b and −0.86 + 2.8i along c. Depending on the polarisation, it reflects 31% along a, 53% along b and 32% along c, a contrast of 22 points.", "Between 0.5 and 5 eV, a small sphere of it in water absorbs with its most prominent peak at 1.86 eV, where its cross-section for each volume is 43 μm² per μm³ and ε is −2.1 + 3.0i for the polarisation that absorbs most. The sphere's plasmon needs ε₁ near −3.5 and a small ε₂.", "From 0.3 eV, the lowest energy that is looked at, to 0.87 eV, ε₁ is negative for one polarisation and positive for another, and that is the widest of several such stretches. But to count as hyperbolic it has to be larger in size than ε₂ in both, and no such range is 0.05 eV wide. Within that stretch it comes nearest at 0.60 eV, where ε is −27 + 38i along a, 24 + 39i along b and −20 + 64i along c."]}, "run_times": {"this_property": ["r²SCAN+rVV10 single point with independent-particle optics (10 atoms, 240 k-points, 120-point k-mesh for the optics, 208 bands, k·p interpolation between the k-points): 60 s on 16 vCPUs (AMD EPYC)."]}}